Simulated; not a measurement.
{"formula": "Ag5Au2Te4", "space_group": "C2/m", "property": "Bader charges", "method": {"name": "r²SCAN+rVV10, with Bader's analysis of the density", "program": "our DFT code", "known_error": "In our tests on over 100 crystals, our DFT code's and VASP's mean charges of an element differed by 0.01 e in the median, and by about 0.3 e at most, in perchlorates, where our DFT code's match a calculation with all the electrons."}, "notes": ["Sites are numbered by element in the order of the structure's list, and are given only where an element's atoms differ by 0.05 e or more.", "A Bader charge is not an oxidation state: in a salt it's usually smaller, and in an alloy it also counts how the atoms share the space.", "Our own script averages the atoms' charges, and gives any maximum of the density on a bond between two like atoms of a non-metal or metalloid to those atoms.", "Electrons between the atoms, as in an electride, count as an atom's unless the density has a maximum there.", "The values leave out spin–orbit coupling."], "structure": {"cell": {"a": 16.215, "b": 4.341, "c": 8.99, "beta": 116.16}, "sites": [["Ag", "2a", 0, 0, 0], ["Ag", "4i", 0.3117, 0, 0.0678], ["Ag", "4i", 0.3974, 0, 0.4217], ["Au", "4i", 0.0694, 0, 0.7581], ["Te", "4i", 0.2306, 0, 0.7252], ["Te", "4i", 0.463, 0, 0.759]], "relaxed_in": "r²SCAN+rVV10", "starting_structure": "a calculated one from the Alexandria database"}, "values": {"mean_charges_e": {"Ag": 0.2, "Au": -0.3, "Te": -0.1}, "charges_of_unlike_sites_e": {"Ag1": 0.28, "Ag2": 0.19, "Ag3": 0.18, "Te1": -0.14, "Te2": -0.07}, "mean_basin_volumes_Å3": {"Ag": 20.3, "Au": 22.4, "Te": 34.4}}, "ground_state": {"method": "r²SCAN+rVV10", "program": "our DFT code", "energy_above_hull_meV_per_atom": 83, "magnetic_order": "none"}, "run_times": {"this_property": ["Our DFT code, r²SCAN+rVV10 single point with Bader charges (11 atoms, 384 k-points): 37 s on 16 vCPUs (Intel Xeon)."]}}